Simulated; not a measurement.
{"formula": "U3MnSb5", "space_group": "P6_3/mcm", "property": "Mössbauer parameters", "of": {"nucleus": "121Sb"}, "method": {"name": "r²SCAN", "program": "dft", "known_error": "In our tests its isomer shifts missed 16 measured ones by 0.5 mm/s on average, and its quadrupole couplings missed 83 measured ones of various elements, three of them Sb's, by 10% in the median."}, "notes": ["The parameters are for atoms at rest. Velocities are for the γ ray of 37.13 keV. The coupling is eQVzz, for the ground level's tabulated quadrupole moment Q of −543 mb (Stone, IAEA, INDC(NDS)-0833, 2021). A site's number counts its element's sites in the structure's order.", "The hyperfine field rests on the calculated magnetic order, leaves out its orbital and dipolar parts, and isn't given as a value. At Sb in Pd₂MnSb it was 15% too large (Phys. Rev. C 13, OSTI 7362589).", "The isomer shift is against InSb, from the density at the nucleus by a straight line that is fitted to the measured shifts of 16 sites. In our tests that line put InSb itself at +0.47 mm/s, and not at zero. How well it ranks similar crystals hasn't been tested.", "Spin–orbit coupling is left out, which can move the gradients at and beside U and Sb. In our tests it moved some heavy elements' by next to nothing, and Bi's in Bi₂Se₃ by over half.", "The gradients are those of the magnetic state, whose order, uneven filling of the orbitals or slight distortion can give a site a gradient or an asymmetry that the structure's symmetry forbids.", "The remaining notes are on the crystal's structure and ground state.", "A partly filled 5f shell has several states in r²SCAN, and a calculation can end in one that is up to 0.1 eV per atom above the lowest, with another gap and another ranking of the magnetic orders. In our tests, r²SCAN's volumes for metals with moments on uranium ran from 4% too small to 7% too large.", "DFT can miss strong correlation in the 5f bands of uranium, so the real states at the Fermi level may be quite different.", "r²SCAN can give a metal moments that are too large, or that the real one lacks, and can choose the wrong order."], "caution": "The crystal's structure or ground state is in some doubt; see the notes after the results.", "values": {"sites": {"Sb1": {"isomer_shift_mm_per_s": 0.14, "quadrupole_coupling_mm_per_s": -12.95, "Vzz_1e21_V_per_m2": 29.5, "asymmetry": 0, "Vzz_axis": "along c (towards a neighbouring Sb)", "contact_hyperfine_field_T": null}, "Sb2": {"isomer_shift_mm_per_s": 0.66, "quadrupole_coupling_mm_per_s": 4.5, "Vzz_1e21_V_per_m2": -10.3, "asymmetry": 0.22, "Vzz_axis": "at right angles to c (towards a neighbouring U)", "contact_hyperfine_field_T": null}}, "mean_isomer_shift_mm_per_s": 0.45}, "structure": {"cell": {"a": 9.31, "c": 6.16}, "sites": [["U", "6g", 0.3855, 0, 0.25], ["Mn", "2b", 0, 0, 0], ["Sb", "4d", "1/3", "2/3", 0], ["Sb", "6g", 0.7396, 0, 0.25]], "relaxed_in": "r²SCAN", "starting_structure": "a calculated one from the Materials Project"}, "ground_state": {"method": "r²SCAN", "program": "dft", "energy_above_hull_meV_per_atom": 0, "magnetic_order": "ferromagnetic"}, "notes_on_the_results": {"notes": ["At Sb1 the calculation gives a contact hyperfine field of −25.7 T, counted as positive along the crystal's net spin moment.", "At Sb2 the calculation gives a contact hyperfine field of −6.1 T, counted as positive along the crystal's net spin moment.", "By Löwdin's projections, Sb1's valence shell holds 1.51 s and 3.38 p electrons, of which the p orbital along the axis of Vzz holds 0.96 electrons, and the two across it 1.21 each on average; Sb2's valence shell holds 1.53 s and 3.63 p electrons, of which the p orbital along the axis of Vzz holds 1.22 electrons, and the two across it 1.21 each on average. These counts move charge from anions to cations, so they compare only between sites with like neighbours, and to about 0.03 electron. In our tests such counts followed large changes of a gradient, but not always those of about 10%. In a few test crystals an s electron was worth about −19 mm/s of shift, and a p electron +1.", "The remaining notes are on the crystal's structure and ground state.", "The ground state's moments on uranium are the spins alone, without the orbital moments that spin–orbit coupling brings. The real moments on uranium, and their order, may be quite different, and in many such metals they vanish.", "Spin–orbit coupling takes the ground state's density of states at the Fermi level from 0.53 to 0.64 per eV per atom."]}, "run_times": {"this_property": ["r²SCAN single point with electric field gradients, 2 runs (18 atoms, spin-polarised): 1.8 min (216 k-points) and 2.9 min (539 k-points) on 16 vCPUs (AMD EPYC).", "r²SCAN single point (18 atoms, 216 k-points, spin-polarised): 1.8 min on 16 vCPUs (Intel Xeon).", "Together these used 1.7 vCPU-hours."]}}